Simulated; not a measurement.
{"film": "amorphous In–Ga–Zn oxide (In:Ga:Zn = 2:3:1)", "defect": "one added H", "method": "Plane-wave PAW DFT in VASP 6.6.1, with the potentials In_d, Ga_d_GW, Zn, O and H, at 450 eV, in a periodic amorphous cell of about 72 metal atoms, made self-consistent at the one k-point (¼, ¼, ¼). Each run begins with a rough one in PBEsol, which in a charged cell gives a BRMIX warning, as it starts from neutral atoms. Every run is a single point at a structure that r²SCAN relaxed in our DFT code, in a cell that a learned potential had quenched. A defect's structure is a minimum from a search about one site. It needn't be the lowest there, nor its charge the stable one. The cell has one defect for about 100 O, and a uniform background cancels any charge. Its O are matched to the perfect film's by the least movement, which also names any vacant site, and a distance from the defect is from the nearest of that site and its H. r²SCAN and LAK are meta-GGAs, and HSE06 is a screened hybrid. A shift is a core electron's binding energy, as XPS sees it, less its element's mean in the perfect cell. An initial-state shift has no hole, and is that of the depth of r²SCAN's 1s level, for the metals too. A shift with the hole comes from the cost in total energy of taking an electron from one atom's O 1s, In 3d, Ga 2p or Zn 2p shell and out of the cell, while the valence electrons relax, without spin, and the atoms and the other core electrons are held. That cost less the 1s level's depth is set against its mean over eight O, or two atoms of that metal, drawn at random from the perfect cell, and the difference is added to the initial-state shift. A defect's cell is aligned with the perfect one on the levels of the half of the atoms that lie furthest from the defect. The atoms described are any hydroxyl's O, the nearest metal to any H on metal and, where electrons are trapped, the nearby metal or pair of metals whose spheres gain most s electrons in r²SCAN. Beside an H, those must also match the metals that hold the electrons in our DFT code. If that leaves no O or no metal, the most changed one is added, which is that within 4 Å whose 1s level the defect moves most, up or down. In, Ga and Zn count as bonded to O within 2.65, 2.35 and 2.5 Å, and to H within 2.45, 2.2 and 2.25, and H to O within 1.3.", "film's_making": "The film is modelled by 8 cubic, periodic and stoichiometric cells of 174 atoms, with no surface and no hydrogen of their own. A learned potential cooled each from a melt, at 10 K/ps from 1,900 to 700 K, at no pressure. r²SCAN relaxed the cells to zero pressure, though a cube keeps a shear stress of about 1 GPa, and aged them: it put a vacancy (neutral, and +2) or a proton at each O, or a hydride beside each metal atom, relaxed, undid that and relaxed again, and kept any form that was over 0.04 eV lower with no O–O or metal–metal bond. A wider search can still find lower ones. A sputtered or ALD film isn't made so, and its structure may differ.", "known_errors": "An initial-state shift can have the wrong sign beside a defect: in our first 450 or so defects, r²SCAN's hole added 0.4 to 1.0 eV at a hydroxyl, and took 0.3 to 1.0 eV from a metal with trapped electrons, 0.2 ± 0.1 from a hydride's metal and 0.1 ± 0.2 from an O beside a vacancy. Beside a charged defect that was alone, with no free carriers, the shifts would be roughly 0.2 eV higher for each positive charge and lower for each negative one, which can be 100% of them, and that isn't added. The few drawn atoms leave the zero of the shifts with a hole unsure by about 0.04 eV, or 8% of a shift of 0.5 eV. In five defects' cells, a cutoff of 600 eV or four k-points moved r²SCAN's shifts by at most 0.01 eV, or 2% of their mean size. Between gases, such shifts were within about 5% of those of PySCF with all electrons, though each metal had only two or three gases. No larger cell was tried, and no second code has repeated a film.", "lab_check": "Against hydroxyls' measured O 1s shifts in eight crystalline hydroxides and oxyhydroxides, r²SCAN's were 14% (0.16 eV) off on average, mostly too small, which passes our bar of 25%. LAK's and HSE06's were 12% off. In amorphous InGaZnO₄, ZnGa₂O₄ and ZnAl₂O₄, seven separations of O 1s from a metal's line, less the same in that metal's own oxide, were 92% (0.23 eV) off in r²SCAN, which misses that bar, though the sources themselves scatter by 0.1 to 0.3 eV. The shifts of metal–metal bonds in GaSe and InSe had the right sign and were 33% too small, but are too few for a test. No shift at a vacancy or a hydride was checked.", "series": "XPS shifts: added H atoms in amorphous In–Ga–Zn oxide (In:Ga:Zn = 2:3:1)", "cell": {"name": "cell 6, site 116", "atoms_with_no_defect": "In24 Ga36 Zn12 O102", "side_Å": 13.13, "film's_density_g/cm³": 5.81}, "charge": "−1", "hydrogen_is": "H on metal", "atoms_within_4_Å_of_the_defect_or_described_below,_by_their_numbers_in_this_cell,_xyz_in_Å": "H 174: 0.00 0.00 0.00; In 12: 0.59 0.90 -1.36; O 90: 2.33 1.27 0.33; Zn 63: 1.79 0.36 1.96; O 99: -0.72 -0.04 -2.74; Zn 69: -1.68 -1.42 -1.89; O 157: -0.89 -2.67 -0.72; O 87: 0.01 0.38 2.99; O 116: 2.20 -1.57 1.50; Ga 48: -1.39 -0.86 2.85; O 77: -0.60 -2.38 2.23; O 112: -0.11 2.83 -1.77; O 92: -2.79 -0.10 1.89; O 135: 2.31 0.88 -2.67; O 136: -3.41 -1.01 -1.05; Ga 43: 1.13 -2.94 2.05; Ga 41: -1.30 -3.48 0.85; Ga 59: -3.70 -1.25 0.73", "about_this_form": ["This form came from a search for H on metal, which usually isn't the lowest at this charge: in r²SCAN a hydroxyl beside a metal–metal bond is often lower.", "The film doesn't go back once this defect is undone, so its changes include a lasting rearrangement."], "atoms": [{"line": "O 1s of atom 135", "is": "the most changed O within 4 Å", "neighbours_(and_how_many_O_each_metal_has)": "Ga at 1.86 Å (4 O), Ga at 1.95 Å (5 O), In at 2.16 Å (4 O)", "from_the_defect_Å": 3.64, "in_the_perfect_film": "Ga at 1.79 Å (4 O), In at 2.01 Å (5 O)", "moved_from_there_Å": 1.11, "initial-state_shift_in_r²SCAN_eV": 0.31, "of_which_the_change_from_the_perfect_film_eV": 1.32, "shift_with_the_hole_eV": {"r²SCAN": 0.33, "LAK": 0.34, "HSE06": 0.34}}, {"line": "In 3d of atom 12", "is": "the nearest metal to an H on metal", "neighbours": "O at 2.09, 2.13, 2.16 and 2.45 Å; H at 1.74 Å; nearest metal Zn at 3.29 Å", "from_the_defect_Å": 1.74, "in_the_perfect_film": "O at 2.01, 2.08, 2.18, 2.27 and 2.43 Å; nearest metal Ga at 3.26 Å", "moved_from_there_Å": 0.74, "initial-state_shift_in_r²SCAN_eV": -0.09, "of_which_the_change_from_the_perfect_film_eV": -0.26, "shift_with_the_hole_eV": {"r²SCAN": -0.12, "LAK": -0.16, "HSE06": -0.14}}], "other_atoms_within_4_Å": {"columns": "the atom (and its neighbours), its distance from the defect in Å, its initial-state shift in r²SCAN, and the change in that from the perfect film, in eV", "rows": ["O 90 (InGaZn2) 2.67 0.05 -0.47", "Zn 63 (4 O) 2.68 -0.08 -0.16", "O 99 (InGaZn) 2.84 -0.69 -0.38", "Zn 69 (4 O, was 3 O) 2.90 -0.56 -0.67", "O 157 (GaZn2) 2.91 -0.84 -0.36", "O 87 (GaZn3) 3.01 0.52 -0.08", "O 116 (Ga2Zn) 3.08 0.46 -0.07", "Ga 48 (4 O) 3.29 0.09 -0.01", "O 77 (Ga3) 3.32 0.28 -0.01", "O 112 (InGa2) 3.34 -0.41 0.20", "O 92 (InGa2) 3.38 0.45 -0.01", "O 136 (Ga2Zn) 3.71 -0.14 -0.13", "Ga 43 (4 O) 3.76 0.02 -0.02", "Ga 41 (5 O) 3.81 -0.51 -0.05", "Ga 59 (4 O) 3.98 0.06 -0.01"]}, "initial-state_shifts_in_r²SCAN_of_the_cell's_102_O": {"mean_change_from_the_perfect_film_of_the_10_within_4_Å_eV": 0.0, "greatest_eV": {"here": 1.1, "at_the_same_sites_in_the_perfect_film": 1.09}, "number_over_+0.8_eV": {"here": 1, "at_the_same_sites_in_the_perfect_film": 1}}, "rough_addition_to_the_shifts_beside_the_defect_if_it_were_alone,_with_no_background_or_free_carriers,_as_a_point_charge_in_the_film's_calculated_static_permittivity_eV": -0.2, "mean_seconds_for_one_hole_on_16_vCPUs,_with_the_last_two_starting_from_r²SCAN's_orbitals": {"the start in PBEsol": 270, "r²SCAN": 414, "LAK": 584, "HSE06": 2826}, "run_times": ["r²SCAN ground state, with core levels and field gradients, in VASP, 2 runs (174 to 175 atoms): 623 to 874 s each on 16 vCPUs (AMD EPYC, Intel Xeon).", "single points with a core hole in r²SCAN, then LAK, then HSE06, in VASP, 2 runs (175 atoms): 3,879 to 4,309 s each on 16 vCPUs (AMD EPYC, Intel Xeon).", "LAK ground state, with core levels and field gradients, in VASP (175 atoms): 695 s on 16 vCPUs (Intel Xeon).", "HSE06 ground state, with core levels and field gradients, in VASP (175 atoms): 3,644 s on 16 vCPUs (AMD EPYC)."]}